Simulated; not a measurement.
{"formula": "Ag2RuBr6", "space_group": "R-3", "property": "relaxed structure and formation energy", "method": {"name": "r²SCAN+rVV10", "program": "dft", "known_error": "On layered crystals in our tests, it missed measured formation enthalpies by 0.08 eV per atom and volumes by 1.9% on average. Its competing phases and elements may have used any of our builds. Put on one zero, their energies agreed within 0.13 meV per atom in nine of ten, but about one magnetic run in fifty ended in another state."}, "notes": ["A learned potential took the relaxation's first steps, and DFT finished it. No distortion of lower symmetry was looked for, except any that an order of spins or orbitals brings, so the crystal may be unstable against one.", "The hull is built from a list of measured and predicted phases of these elements, in the same method. Most of those were relaxed by a learned potential and then loosely by DFT, which in a few left the potential's cell as it was.", "In our tests the cohesive energies of 22 transition metals missed by 0.4 eV per atom on average, and a compound carries its elements' errors in proportion.", "The states at the Fermi level are averaged over about 0.1 eV.", "The formation energy is relative to fcc Ag, hcp Ru and solid Br₂.", "Our list of phases has no other structure of this formula, so none was compared.", "Without a U, r²SCAN+rVV10 can turn an insulating oxide or halide with moments into a metal.", "The calculation leaves out spin–orbit coupling, which is strong on Ru, and can change or remove the moments, and with them the order and any gap.", "r²SCAN+rVV10 can give a metal moments that are too large, or that the real one lacks, and can choose the wrong order."], "caution": "Some of these results are doubtful; see the notes after them.", "values": {"formation_energy_eV_per_atom": -0.398, "energy_above_hull_meV_per_atom": 0, "cohesive_energy_eV_per_atom": 2.83, "band_gap_eV": 0.0, "states_at_fermi_level_per_eV_per_atom": 0.43, "unenhanced_sommerfeld_coefficient_mJ_per_K2_per_mol_of_atoms": 1.02, "density_g_per_cm3": 5.66, "volume_Å3_per_atom": 25.98, "magnetic_order": "ferromagnetic", "kind_of_order_is_decided_in_this_method": true, "net_moment_μB_per_formula_unit": 2.0, "dimensions_of_bonding": 2, "is_polar": false, "nearest_neighbours_Å": {"Ru–Br": 2.49, "Ag–Br": 2.79}, "neighbours": {"Ag": "6 Br (3 at 2.79 and 3 at 2.85 Å) [AgBr₆ octahedron, angles 77 to 102°]", "Ru": "6 Br at 2.49 Å [RuBr₆ octahedron]", "Br": "1 Ru at 2.49 Å and 2 Ag at 2.79 and 2.85 Å"}, "shortest_distances_of_other_pairs_Å": {"Ag–Ru": 3.95, "Ag–Ag": 3.97}, "lowest_mixture_of_other_formulas": [{"formula": "Ag5Br6", "space_group": "C2/m", "share_of_atoms": 0.489, "formation_energy_eV_per_atom": -0.418, "structure_is_from": "Alexandria"}, {"formula": "RuBr4", "space_group": "Pbca", "share_of_atoms": 0.333, "formation_energy_eV_per_atom": -0.344, "structure_is_by_analogy": true}, {"formula": "RuBr3", "space_group": "Pmmn", "share_of_atoms": 0.178, "formation_energy_eV_per_atom": -0.405, "structure_is_from": "the Materials Project"}], "energy_above_that_mixture_meV_per_atom": -7}, "structure": {"cell": {"a": 6.835, "c": 17.336}, "sites": [["Ag", "6c", 0, 0, 0.322], ["Ru", "3a", 0, 0, 0], ["Br", "18f", 0.0174, 0.3055, 0.0832]], "relaxed_in": "r²SCAN+rVV10", "before_relaxation": {"source": "a calculated one, made by putting other elements into a structure from the Materials Project or the Crystallography Open Database and relaxing it with the learned potential PET-OMat", "space_group": "R-3", "cell": {"a": 7, "c": 18.658}, "sites": [["Ag", "6c", 0, 0, 0.332], ["Ru", "3a", 0, 0, 0], ["Br", "18f", 0.0031, 0.2954, 0.0766]]}}, "notes_on_the_results": {"notes": ["Through its 6 Br, Ag shares edges with 3 Ag and 3 Ru. Through its 6 Br, Ru shares edges with 6 Ag.", "The strongest bonds, judged by their lengths, form layers, and the shortest contact between those is Br–Br at 3.68 Å.", "The Ru ions lie on a symmetry axis and, by a rough count from the net moment, may have their d level partly filled. Uniform strains that split it led to no clearly lower state, but no run started from a Jahn–Teller distortion that alternates from ion to ion. So r²SCAN+rVV10 could have missed a gap that needs such a distortion, or an order of the orbitals or charges."]}, "run_times": {"relaxation_and_ground_state": ["r²SCAN+rVV10 single point, 23 runs: from 6 s (9 atoms, 98 k-points, light settings) to 69 s (9 atoms, 4×4×4 k-mesh, spin-polarised, light settings) on 4 vCPUs, summing to 9.4 min.", "r²SCAN+rVV10 single point (36 atoms, 64 k-points, spin-polarised, light settings): 3.2 min on 16 vCPUs (AMD EPYC).", "r²SCAN+rVV10 relaxation, 4 runs (spin-polarised): from 4 s (18 atoms, 256 k-points, 3 steps) to 8 s (36 atoms, 128 k-points, 2 steps) on one H100 GPU, summing to 22 s.", "r²SCAN+rVV10 relaxation, 3 runs (spin-polarised): from 11 s (9 atoms, 8×8×8 k-mesh, 2 steps) to 2.5 min (36 atoms, 60 k-points, 7 steps) on 16 vCPUs, summing to 3.1 min.", "r²SCAN+rVV10 single point with band energies (9 atoms, 8×8×8 k-mesh, bands at 172 k-points, spin-polarised): 3 s on one H100 GPU.", "r²SCAN+rVV10 single point with band energies (9 atoms, 8×8×8 k-mesh, bands at 52 k-points, spin-polarised): 22 s on 16 vCPUs (Intel Xeon).", "Together these used 2.4 vCPU-hours and 26 s of an H100."]}}